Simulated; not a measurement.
{"step": "NO* → N* + O*", "face": "θ-CuAl₂(101)", "about": "Part of a network of reactions for the thermal atomic layer deposition of CuAl2 on itself. The slab was cut from the crystal at rev-vdW-DF2's lattice (a = 6.044, c = 4.870 Å), and is 6.3 Å thick, with its lowest 42% of atoms held and Al and Cu outermost. In rev-vdW-DF2 its surface energy is 20% above that of the lowest face that was tried, (001), at chemical potentials midway between those of the film's equilibria with its two neighbouring solids. In rev-vdW-DF2's tests of this slab with Cl, CO and an adatom, a finer k-mesh than the energies' moved an energy of adsorption by up to 0.03 eV (2.5%), a wider cell (where the site was the same) by 0.01 eV (1.1%), and more held layers by 0.11 eV (10.4%), where the percentages are of those energies' mean size. By rev-vdW-DF2's static energies this ending would take up more Al even at the film's Al-poor limit, so a lone fragment here binds to a face that would probably be partly covered. The film is taken to be this form of the crystal, though it may grow in another, or be amorphous.", "method": "Plane-wave PAW DFT in our DFT code. rev-vdW-DF2 made the structures and vibrations, from starts that learned potentials proposed, and r²SCAN+rVV10, optB88-vdW and RPBE are single points on those structures. optB88-vdW is close kin to rev-vdW-DF2, so their agreement shows little, and RPBE has no dispersion, so it binds large fragments too weakly. A star marks what is adsorbed. Each fragment is alone in its cell on a clean face, where a film that grows is crowded and rough. Energies are electronic, with no zero-point energy unless they say so. The slab is Al48Cu24, with its lowest 30 atoms held, in a cell of 1.41 nm² by 20 Å, with a dipole correction. Its k-mesh is 2×2 shifted for structures and 3×3 shifted for energies, which are extrapolated from a Gaussian smearing of 0.2 eV. Each energy had a search for lower electronic states. rev-vdW-DF2's also tested for a magnet, and the other methods have spin only where it found one. Wavenumbers are with the slab held still, so by the reduced mass the stretch of a bond to one of its atoms is too low, by up to about half where that atom is much the lighter. Reactants and products are each at their lowest found, and apart, from runs that aren't among those timed here. Atoms count as bonded within 1.22 times the sum of their covalent radii plus 0.1 Å, and hollows of different stacking aren't told apart.", "search": "The learned potential PET-MAD began 18 scans and 40 guesses with the bonds half made, and refined the lowest, which it also tried at 24 other places. Another learned potential climbed from 32 copies of the lowest tops. DFT tried 2 of the lowest paths, and a lower one may exist. Moves between sites and conformers are taken to be faster than the step. One calculator jumped between all these structures, which is the likely cause of any warning on its trajectory's energy.", "known_errors": ["Against 15 barriers of small molecules on Ru, Rh, Ir and NiAl, derived from measurements (three are those of functionals that match molecular beams, one of them RPBE), the mean absolute error was 0.41 eV (46% of the mean size) in rev-vdW-DF2, 0.50 (55%) in r²SCAN+rVV10, 0.35 (39%) in optB88-vdW and 0.16 (18%) in RPBE. On average rev-vdW-DF2 put the 7 from the gas 0.56 eV (77%) too low, the 5 splittings on the surface 0.29 eV (31%) too low and the 3 recombinations 0.28 eV (22%) too high. In rev-vdW-DF2, 29 differences between them of over 0.2 eV (0.87 on average) were 58% off, and 86% had the right sign. So rev-vdW-DF2 missed our pass mark (0.2 eV and 25%, with differences under 50% off and 85% right in sign). RPBE met it. Trends between faces are barely tested. No measured case had a halogen, a precursor or a large ligand, or was on Mo or a silicide.", "A random 162 steps were searched again on PET-MAD alone, about three times as hard and from another seed. In rev-vdW-DF2 its top was over 0.1 eV lower (about 14% of a typical barrier) in 24, and that much higher in 11. Only 10 of the lower ones were converged saddles that lead to the products, and those were at most 0.5 eV lower.", "As a test of the program alone, VASP made r²SCAN+rVV10 single points on the same structures for 1099 steps of smaller fragments without spin. Its barriers differed from our DFT code's by a mean 0.004 eV (0.6% of their mean size), and by at most 0.03."], "outcome": "The top is a saddle that was converged on DFT's forces, with a negative curvature along its mode. DFT relaxations from its two sides gave the structures before and after it. Those could stop at 0.05 eV/Å, so either may be a shelf and no true minimum.", "top_above_the_reactants_eV": {"rev-vdW-DF2": 0.06, "r²SCAN+rVV10": 0.1, "optB88-vdW": 0.03, "RPBE": 0.07, "range": "0.07 eV, of values near zero (0.07 eV without RPBE)"}, "reaction_energy_eV": {"rev-vdW-DF2": -3.2, "r²SCAN+rVV10": -3.41, "optB88-vdW": -3.38, "RPBE": -2.84, "range": "0.57 eV, 18% of their mean size (0.21 eV without RPBE)", "signs": "agree"}, "rates": {"about": "By transition-state theory, at kT/h over the highest in free energy of the top and the two sides, with no tunnelling, diffusion or count of equivalent paths. Where two fragments meet, a constant is per site, and is to be multiplied by both coverages. The adsorbate's atoms vibrate harmonically on a rigid slab, with imaginary modes and those under 50 cm⁻¹ raised to that, which understates the entropy of what is loosely bound.", "°C": [200, 300, 400], "forward": {"rev-vdW-DF2_zero_point_change_to_the_top_eV": -0.03, "rev-vdW-DF2_prefactor_over_the_top_at_300_°C_per_s": "8.2e+12", "log10_rate_constant_per_s": {"rev-vdW-DF2": [12.6, 12.7, 12.7], "r²SCAN+rVV10": [12.1, 12.3, 12.4], "optB88-vdW": [12.9, 12.9, 13.0], "RPBE": [12.5, 12.6, 12.7], "range": [0.8, 0.6, 0.6], "range_without_RPBE": [0.8, 0.6, 0.6]}}, "backward": {"rev-vdW-DF2_zero_point_change_to_the_top_eV": -0.04, "rev-vdW-DF2_prefactor_over_the_top_at_300_°C_per_s": "1.2e+13", "log10_rate_constant_per_s": {"rev-vdW-DF2": [-21.2, -15.2, -11.0], "r²SCAN+rVV10": [-23.9, -17.4, -12.8], "optB88-vdW": [-22.8, -16.5, -12.1], "RPBE": [-17.6, -12.2, -8.4], "range": [6.3, 5.2, 4.4], "range_without_RPBE": [2.7, 2.2, 1.8]}}}, "in_rev-vdW-DF2": {"apart": {"NO*": "N to 3 Al; O to 1 Al and 1 Cu", "N*": "N to 4 Al", "O*": "O to 3 Al"}, "along_the_path": {"before": {"eV_against_the_top_on_the_structures_mesh": -0.07, "parting_N1–O2_Å": 1.52, "bonded": "N to 3 Al; O to 1 Al and 1 Cu"}, "top": {"eV_against_the_top_on_the_structures_mesh": 0.0, "parting_N1–O2_Å": 1.75, "bonded": "N to 3 Al; O to 1 Al and 1 Cu"}, "after": {"eV_against_the_top_on_the_structures_mesh": -3.05, "parting_N1–O2_Å": 3.21, "bonded": "N to 4 Al; O to 2 Al and 1 Cu"}}, "at_the_top": {"bonds_to_the_slab_Å": {"N1–Al(s)": [1.9, 1.95, 1.97], "O2–Al(s)": [1.8], "O2–Cu(s)": [2.08]}, "bader_charge_e": -2.7, "bader_charges_e": {"N1": -1.66, "O2": -1.04}, "work_function_eV": {"clean": 4.6, "with_it": 4.65}, "d_band_centre_of_the_bonded_atoms_when_clean_eV": -3.3, "largest_move_of_a_slab_atom_Å": 0.64, "wavenumbers_cm-1": "447i 237 301 426 494 587", "structure_Å": "N1 0.00 0.00 -0.18; O2 1.44 0.44 0.70; Al(s) 0.94 -0.33 -1.86; Al(s) -1.24 1.43 -0.34; Al(s) -0.92 -1.73 0.06; Cu(s) 3.04 -0.48 -0.26; Al(s) 1.77 2.06 -0.01"}}, "notes_on_the_results": {"doubts": ["N* moves an atom of the slab by 0.82 Å, so it doesn't simply lie on the face as that was cut."]}, "run_times": ["a search for a fragment's poses with the learned potential PET-MAD (74 atoms): 194 s on 16 vCPUs (AMD EPYC).", "a search for a step's saddles with the learned potential PET-MAD (74 atoms): 1,098 s on 16 vCPUs (Intel Xeon).", "rev-vdW-DF2 search for a saddle and its ends in our DFT code, with the learned potential PET-MAD choosing the steps (74 atoms): 401 s on 16 vCPUs (AMD EPYC).", "rev-vdW-DF2 relaxation of a slab in our DFT code (72 atoms): 53 s on 16 vCPUs (Intel Xeon).", "rev-vdW-DF2 single point on a slab in our DFT code, with a search for lower electronic states, 3 runs (72 to 74 atoms): 13 to 301 s each on 16 vCPUs (AMD EPYC, Intel Xeon).", "r²SCAN+rVV10 single point on a slab in our DFT code, with a search for lower electronic states, 2 runs (72 to 74 atoms): 148 to 200 s each on 16 vCPUs (Intel Xeon).", "optB88-vdW single point on a slab in our DFT code, with a search for lower electronic states, 2 runs (72 to 74 atoms): 34 to 47 s each on 16 vCPUs (AMD EPYC).", "RPBE single point on a slab in our DFT code, with a search for lower electronic states, 2 runs (72 to 74 atoms): 50 to 91 s each on 16 vCPUs (Intel Xeon).", "searches for saddles and their ends with a learned potential, and not DFT (74 atoms): 33 s on one shared H100.", "rev-vdW-DF2 force constants of an adsorbate by finite differences in our DFT code (74 atoms): 111 s on 16 vCPUs (AMD EPYC)."]}